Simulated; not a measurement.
{"formula": "Ce2Hf2O5S2", "space_group": "I4/mmm", "property": "relaxed structure and formation energy", "method": {"name": "r²SCAN", "program": "dft", "known_error": "On oxides and halides in our tests, it missed measured formation enthalpies by 0.07 eV per atom and volumes by 1% on average. Its competing phases and elements may have used any of our builds. Put on one zero, their energies agreed within 0.13 meV per atom in nine of ten, but about one magnetic run in fifty ended in another state."}, "notes": ["A learned potential took the relaxation's first steps, and DFT finished it. No distortion of lower symmetry was looked for, except any that an order of spins or orbitals brings, so the crystal may be unstable against one.", "The values with spin–orbit coupling rest on a further run, with no atom moved and the spins started along c. All the others leave it out.", "The hull is built from a list of measured and predicted phases of these elements, in the same method. Most of those were relaxed by a learned potential and then loosely by DFT, which in a few left the potential's cell as it was.", "In our tests the cohesive energies of 22 transition metals missed by 0.4 eV per atom on average, and a compound carries its elements' errors in proportion.", "A label such as O1 counts that element's sites, in the structure's order.", "Our list of phases has no other structure of this formula, so none was compared.", "r²SCAN leaves the 4f electron of trivalent Ce at the Fermi level, which can make an insulator a metal. A partly filled 4f shell has several states in r²SCAN, and a calculation can end in one that is up to 0.1 eV per atom above the lowest.", "Beside the open 4f shell of trivalent Ce, Eu or Yb, the gap in r²SCAN usually opens at the 4f levels, and was 4 to 8 times too narrow in our tests on five oxides.", "r²SCAN can choose the wrong magnetic order, or give one to a crystal that really has none.", "The moment on Ce is the spin alone, without the orbital moment, which opposes the spin and is usually larger."], "caution": "Some of these results are doubtful; see the notes after them.", "structure": {"cell": {"a": 3.999, "c": 24.042}, "sites": [["Ce", "4e", 0, 0, 0.3293], ["Hf", "4e", 0, 0, 0.0805], ["O", "2a", 0, 0, 0], ["O", "8g", 0, 0.5, 0.1029], ["S", "4e", 0, 0, 0.2046]], "relaxed_in": "r²SCAN", "before_relaxation": {"source": "a calculated one from the Alexandria database", "space_group": "I4/mmm", "cell": {"a": 3.991, "c": 24.041}, "sites": [["Ce", "4e", 0, 0, 0.3276], ["Hf", "4e", 0, 0, 0.0809], ["O", "2a", 0, 0, 0], ["O", "8g", 0, 0.5, 0.1039], ["S", "4e", 0, 0, 0.2052]]}}, "values": {"formation_energy_eV_per_atom": -3.401, "energy_above_hull_meV_per_atom": 0, "cohesive_energy_eV_per_atom": 7.11, "band_gap_eV": 0.4, "gap_is_direct": true, "least_direct_gap_eV": 0.4, "density_g_per_cm3": 6.75, "volume_Å3_per_atom": 17.48, "magnetic_order": "ferromagnetic", "kind_of_order_is_decided_in_this_method": false, "net_moment_μB_per_formula_unit": 2.0, "formation_energy_with_spin_orbit_eV_per_atom": -3.397, "band_gap_with_spin_orbit_eV": 0.36, "dimensions_of_bonding": 3, "is_polar": false, "nearest_neighbours_Å": {"Hf–O": 1.94, "Ce–O": 2.58, "Ce–S": 2.94}, "neighbours": {"Ce": "4 O at 2.58 Å and 5 S (4 at 2.94 and 1 at 3.00 Å)", "Hf": "5 O (1 at 1.94 and 4 at 2.07 Å) and 1 S at 2.98 Å [HfO₅S octahedron, uneven bonds, angles 75 to 105°]", "O1": "2 Hf at 1.94 Å (180° apart)", "O2": "2 Hf at 2.07 Å (150° apart) and 2 Ce at 2.58 Å", "S": "5 Ce (4 at 2.94 and 1 at 3.00 Å) and 1 Hf at 2.98 Å"}, "shortest_distances_of_other_pairs_Å": {"Ce–Hf": 3.56, "Hf–Hf": 3.87, "Ce–Ce": 4.0}, "lowest_mixture_of_other_formulas": [{"formula": "HfO2", "space_group": "P2_1/c", "share_of_atoms": 0.545, "formation_energy_eV_per_atom": -3.802, "structure_is_from": "the Materials Project"}, {"formula": "Ce2OS2", "space_group": "P2_1/c", "share_of_atoms": 0.455, "formation_energy_eV_per_atom": -2.913, "structure_is_from": "the Materials Project"}], "energy_above_that_mixture_meV_per_atom": -3}, "notes_on_the_results": {"notes": ["Opposed spins lay about as low or lower in the rougher runs, and that order may not have been relaxed in the structure by which parallel spins then gained, so the kind of order isn't decided.", "Through its 4 O and 5 S, Ce shares faces with 4 Ce and 4 Hf, edges with 4 Ce, and corners with 4 Ce and 1 Hf. Through its 5 O and 1 S, Hf shares faces with 4 Ce, and corners with 1 Ce and 5 Hf (Hf–O–Hf 150 to 180°).", "The formation energy is relative to fcc Ce, hcp Hf, O₂ molecules and orthorhombic S₈.", "The band gap is direct, at the zone-boundary point k = (0, 0, 1). Both edges of the gap belong to the majority spin. Here k is in the reciprocal axes of the conventional cell."]}, "run_times": {"relaxation_and_ground_state": ["The learned potential PET-MAD, first guess at the structure, which DFT may not use (11 atoms): 13 s on 4 vCPUs (Intel Xeon).", "r²SCAN single point, 23 runs (spin-polarised): from 45 s (11 atoms, 100 k-points, light settings) to 9.7 min (22 atoms, 50 k-points, light settings) on 4 vCPUs (Intel Xeon), summing to 76 min.", "r²SCAN single point, 6 runs (spin-polarised): from 39 s (22 atoms, 100 k-points, light settings) to 4.4 min (22 atoms, 100 k-points) on 16 vCPUs (Intel Xeon), summing to 9.9 min.", "r²SCAN relaxation, 7 runs (spin-polarised): from 1.8 min (11 atoms, 200 k-points, 6 steps) to 5.3 min (22 atoms, 100 k-points, 4 steps) on 16 vCPUs, summing to 27 min.", "r²SCAN single point (11 atoms, 128 k-points, light settings): 7 s on 4 vCPUs (Intel Xeon).", "r²SCAN single point, 2 runs (22 atoms, 60 k-points, spin-polarised, light settings): 20 to 87 s each on 16 vCPUs (Intel Xeon).", "r²SCAN single point with band energies, 2 runs (11 atoms, 200 k-points, spin-polarised): 2.6 min (bands at 151 k-points) and 2.8 min (bands at 13 k-points) on 16 vCPUs (Intel Xeon).", "r²SCAN single point with band energies (11 atoms, 60 k-points, bands at 13 k-points, spin-polarised): 5.5 min on 4 vCPUs (Intel Xeon).", "r²SCAN+SOC single point with band energies (11 atoms, 60 k-points, bands at 13 k-points): 3.3 min on 16 vCPUs (Intel Xeon).", "Together these used 18 vCPU-hours."]}}